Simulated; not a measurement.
{"material": "amorphous Hf₀.₉Al₀.₁O₁.₁₉N₀.₅₁ on monolayer MoS₂", "family": "amorphous insulators on monolayer channels", "design": {"channel": "MoS2", "host": "Hf", "guest": "Al", "share": 0.1, "nitrogen": 0.3}, "what": "one periodic stack of amorphous Hf₀.₉Al₀.₁O₁.₁₉N₀.₅₁ and monolayer MoS₂, with two interfaces", "formula": "Al4Hf37Mo12H8N22O51S24", "method": "A stack is periodic, with one perfect trigonal prismatic sheet of 12 formula units between the two faces of a film of the insulator. The film was melted and quenched alone by the learned potential PET-MAD, with every mass set to 25 u, and four hydrogens on each face, which extra anions balance (two H₂O in an oxide). Restraints kept it within 21 Å, the anions apart, and each hydrogen on an anion near its face. That potential, with D3's dispersion, laid the sheet on the film and set the stack's height. Then r²SCAN+rVV10 relaxed its atoms for up to about eight steps at Γ, and r²SCAN at one other k-point lined up the sheet and the film's middle by the potentials at their atoms. The insulator's edges are medians over 6 cells of the glass alone, which PET-MAD quenched and r²SCAN relaxed. They are from PBE0 with 1/ε∞ of exact exchange, in one snapshot of PET-MAD's zero-point and 300 K vibrations. The sheet is cut from the 2H crystal, as r²SCAN+rVV10 relaxes that. Its edges are the free sheet's in HSE06, each moved as spin–orbit coupling moves r²SCAN's. The code is our DFT code, but for the crystal, the spin–orbit shifts and the glass's ε∞, which are VASP's.", "check_against_measurements": {"summary": "This method failed its check, against 20 barriers for holes by photoemission on MoS₂ and WS₂ of one or more layers. A change of insulator was 1.31 eV off (root mean square), where 0.5 was allowed and predicting no change gives 1.28. The values were 1.0 eV off, and the worst, one each of TiO₂ and ZnO, 2.5 eV. Three changes of channel on silica were 0.95 eV off, against 0.57. Six conduction edges by internal photoemission were from 0.4 eV too low to 1.4 eV too high. These figures are from before hydrogen was tethered to the anions in the melt. The channel's gap, which the barrier for electrons subtracts, is unchecked, as are the density, the permittivity and the bonds.", "properties": {}}, "caveats": ["The barriers rest on the dipoles of the film's faces, which the potential and the assumed amount of hydrogen set, and the standard errors leave that out. The potential feels no long-range field, and nothing keeps a film unpolarised. So a stack's barriers are for the film's middle, between faces whose own can differ by 2 eV. An insulator that is grown on a sheet may meet it quite differently, and its screening of the sheet's gap isn't included.", "A stack has a gap if r²SCAN gives it over 0.3 eV at its one k-point. The others are averaged in, and the mean is unsound if they are the majority.", "By our own rule, a cell is partly crystallised if its cations' strongest Bragg peak is over half a perfect crystal's. Glassy ones have 0.15 to 0.4 of it, and some lie between.", "The hybrid's gaps of these glasses can miss those of real films by about 2 eV either way. Silica's is 9.9 eV against a measured 8.9 (Afanas'ev and Stesmans, 2000).", "The quick quench leaves defects in some films, such as molecules of water, or silicon with under four anions."], "against_photoemission": "This very pair wasn't compared. In the check's HfO₂ on multilayer MoS₂, the barrier for holes is 0.19 eV above the median of 2 series of measurements (whose values span 0.2 eV). Nitrogen moves the valence edge, and this design may miss by another amount.", "this_stack": {"electron_barrier_ev": 2.074, "hole_barrier_ev": 0.218, "r2scan_gap_at_one_k_point_ev": 1.235}, "mean_of_all_stacks": {"electron_barrier_ev": 1.854, "hole_barrier_ev": 0.437, "percent_with_a_gap": 100.0}, "partly_crystallised": false, "strongest_bragg_peak_of_the_cations": 0.278, "closest_pair_across_without_hydrogen": {"atoms": "S–O", "angstrom": 2.94}, "hydrogens_on_no_anion": 0, "oxygens_with_two_or_more_hydrogens": 1, "quench_ps": 13.8, "structure_from_learned_potential": {"lattice_angstrom": [[11.0, 0.0, 0.0], [-5.5, 9.526, 0.0], [0.0, 0.0, 23.688]], "sites_fractional": [["Mo", 0.175, 0.6735, 0.0685], ["S", 0.8443, 0.3402, 0.0027], ["S", 0.8416, 0.3379, 0.1344], ["Mo", 0.3409, 0.0045, 0.067], ["S", 0.0078, 0.6717, 0.0026], ["S", 0.0088, 0.6733, 0.1344], ["Mo", 0.1753, 0.1731, 0.0675], ["S", 0.8419, 0.8387, 0.0023], ["S", 0.8419, 0.8404, 0.1337], ["Mo", 0.3428, 0.5083, 0.069], ["S", 0.0092, 0.1739, 0.0022], ["S", 0.0088, 0.1719, 0.1336], ["Mo", 0.509, 0.8396, 0.0673], ["S", 0.1754, 0.5078, 0.0043], ["S", 0.1752, 0.5073, 0.1344], ["Mo", 0.5086, 0.3411, 0.0679], ["S", 0.1723, 0.0026, 0.0024], ["S", 0.1754, 0.0061, 0.1331], ["Mo", 0.6756, 0.6738, 0.0684], ["S", 0.3427, 0.3434, 0.0032], ["S", 0.3416, 0.3398, 0.1338], ["Mo", 0.8422, 0.0057, 0.0676], ["S", 0.5086, 0.6725, 0.0025], ["S", 0.5097, 0.6754, 0.1339], ["Mo", 0.6773, 0.1723, 0.0672], ["S", 0.3408, 0.8384, 0.0015], ["S", 0.343, 0.8402, 0.1331], ["Mo", 0.843, 0.5055, 0.0688], ["S", 0.5089, 0.1737, 0.0019], ["S", 0.5095, 0.1728, 0.1315], ["Mo", 0.0069, 0.8377, 0.0683], ["S", 0.6772, 0.5066, 0.0038], ["S", 0.6749, 0.5066, 0.1341], ["Mo", 0.0088, 0.3393, 0.0688], ["S", 0.6762, 0.0057, 0.0015], ["S", 0.6755, 0.0056, 0.133], ["Al", 0.4995, 0.6769, 0.3534], ["Hf", 0.3956, 0.1359, 0.5155], ["O", 0.662, 0.5895, 0.448], ["Hf", 0.4394, 0.1215, 0.7534], ["O", 0.3499, 0.2652, 0.5724], ["O", 0.6818, 0.7895, 0.3659], ["O", 0.0064, 0.8433, 0.6055], ["O", 0.1701, 0.1977, 0.6947], ["O", 0.2765, 0.1327, 0.7952], ["N", 0.7339, 0.3427, 0.387], ["N", 0.5146, 0.0087, 0.7105], ["Hf", 0.8729, 0.0479, 0.8086], ["O", 0.4467, 0.5037, 0.3527], ["N", 0.6218, 0.5362, 0.563], ["Hf", 0.4281, 0.8966, 0.4306], ["O", 0.2983, 0.5493, 0.5843], ["O", 0.2348, 0.827, 0.3861], ["Hf", 0.416, 0.9783, 0.6268], ["N", 0.0446, 0.3369, 0.6104], ["O", 0.0811, 0.0988, 0.5969], ["Hf", 0.7109, 0.4762, 0.8254], ["Hf", 0.7319, 0.8012, 0.4492], ["N", 0.3481, 0.4274, 0.8004], ["Hf", 0.8373, 0.6404, 0.5897], ["O", 0.0914, 0.8358, 0.8548], ["O", 0.191, 0.6658, 0.7291], ["Hf", 0.6985, 0.9985, 0.3524], ["O", 0.4583, 0.4917, 0.6532], ["N", 0.5063, 0.0331, 0.4976], ["O", 0.739, 0.7311, 0.6413], ["O", 0.5154, 0.8151, 0.3072], ["O", 0.2715, 0.7627, 0.6254], ["N", 0.6502, 0.2894, 0.7755], ["Hf", 0.7857, 0.499, 0.4432], ["O", 0.1295, 0.4517, 0.4508], ["Hf", 0.6747, 0.9907, 0.6805], ["Hf", 0.1409, 0.7575, 0.5587], ["O", 0.8123, 0.9094, 0.5286], ["Hf", 0.7099, 0.1878, 0.4493], ["Hf", 0.1863, 0.3019, 0.5617], ["N", 0.6104, 0.5552, 0.8741], ["O", 0.0713, 0.5787, 0.8306], ["N", 0.7487, 0.1515, 0.2946], ["O", 0.7921, 0.1636, 0.532], ["O", 0.0885, 0.4893, 0.3291], ["O", 0.3815, 0.6857, 0.4069], ["Hf", 0.1526, 0.5526, 0.6476], ["Hf", 0.0062, 0.2414, 0.6957], ["N", 0.232, 0.7347, 0.4882], ["O", 0.018, 0.0711, 0.8605], ["O", 0.2883, 0.1736, 0.9028], ["O", 0.9886, 0.418, 0.7171], ["O", 0.4805, 0.086, 0.8448], ["Hf", 0.1023, 0.9917, 0.6698], ["Hf", 0.7976, 0.3914, 0.7148], ["Hf", 0.2022, 0.2429, 0.8485], ["N", 0.3782, 0.6848, 0.8148], ["Al", 0.6639, 0.2021, 0.8445], ["O", 0.0668, 0.1829, 0.4986], ["Hf", 0.8873, 0.3307, 0.3337], ["O", 0.2911, 0.9029, 0.7833], ["Hf", 0.6449, 0.9552, 0.53], ["O", 0.7355, 0.834, 0.8053], ["O", 0.4707, 0.2845, 0.6997], ["Hf", 0.392, 0.8029, 0.7499], ["N", 0.6553, 0.9448, 0.4413], ["Hf", 0.7789, 0.7831, 0.7266], ["O", 0.176, 0.2446, 0.3903], ["Hf", 0.5904, 0.2101, 0.3188], ["O", 0.1971, 0.0123, 0.4776], ["O", 0.7336, 0.361, 0.8815], ["O", 0.4199, 0.2245, 0.329], ["O", 0.7619, 0.4022, 0.2826], ["Hf", 0.1897, 0.4982, 0.7926], ["O", 0.8709, 0.5631, 0.7669], ["N", 0.9876, 0.8411, 0.7297], ["Hf", 0.1578, 0.6056, 0.3957], ["O", 0.2257, 0.4573, 0.7054], ["O", 0.5656, 0.7871, 0.7139], ["O", 0.9386, 0.8918, 0.4316], ["Hf", 0.3266, 0.6081, 0.5], ["N", 0.5514, 0.0578, 0.3778], ["Hf", 0.0742, 0.748, 0.7812], ["O", 0.7566, 0.1154, 0.8387], ["Hf", 0.2757, 0.0125, 0.8626], ["N", 0.5673, 0.9005, 0.6097], ["O", 0.2684, 0.9672, 0.5723], ["N", 0.536, 0.7222, 0.5167], ["N", 0.8794, 0.1989, 0.4011], ["Al", 0.0583, 0.263, 0.4325], ["Hf", 0.8633, 0.3327, 0.5846], ["Hf", 0.0137, 0.9716, 0.5295], ["O", 0.7885, 0.2175, 0.6611], ["O", 0.5276, 0.1812, 0.5931], ["Hf", 0.5457, 0.6692, 0.6034], ["O", 0.7943, 0.3841, 0.505], ["O", 0.4446, 0.0604, 0.2527], ["O", 0.7432, 0.4433, 0.64], ["Hf", 0.5296, 0.3608, 0.619], ["N", 0.9548, 0.729, 0.5118], ["O", 0.2905, 0.0169, 0.6821], ["O", 0.0457, 0.2584, 0.7827], ["Hf", 0.3492, 0.3703, 0.7203], ["Hf", 0.3754, 0.3198, 0.3872], ["Al", 0.5208, 0.4703, 0.4963], ["O", 0.9755, 0.6168, 0.4066], ["O", 0.3411, 0.4315, 0.4938], ["O", 0.6373, 0.5818, 0.7576], ["Hf", 0.0775, 0.8231, 0.4378], ["N", 0.8654, 0.0242, 0.7144], ["N", 0.9943, 0.5638, 0.5996], ["Hf", 0.5359, 0.6331, 0.8163], ["N", 0.1555, 0.4009, 0.8795], ["N", 0.4877, 0.3046, 0.4607], ["H", 0.4456, 0.8265, 0.2873], ["H", 0.3614, 0.0691, 0.2559], ["H", 0.4713, 0.076, 0.2128], ["H", 0.7773, 0.4033, 0.2424], ["H", 0.0578, 0.3637, 0.896], ["H", 0.596, 0.536, 0.916], ["H", 0.2242, 0.4727, 0.9073], ["H", 0.0767, 0.59, 0.8709]]}, "structure_after_r2scan": {"lattice_angstrom": [[11.0, 0.0, 0.0], [-5.5, 9.526, 0.0], [0.0, 0.0, 23.688]], "sites_fractional": [["Mo", 0.2765, 0.6792, 0.071], ["S", 0.9424, 0.3448, 0.0048], ["S", 0.9427, 0.3455, 0.1366], ["Mo", 0.4433, 0.0119, 0.0704], ["S", 0.11, 0.6776, 0.0041], ["S", 0.1088, 0.679, 0.1362], ["Mo", 0.2761, 0.1788, 0.0693], ["S", 0.942, 0.8453, 0.0037], ["S", 0.9437, 0.8458, 0.1361], ["Mo", 0.444, 0.5126, 0.0711], ["S", 0.1084, 0.1796, 0.0047], ["S", 0.1105, 0.1786, 0.136], ["Mo", 0.6102, 0.8461, 0.0711], ["S", 0.278, 0.5134, 0.0055], ["S", 0.2768, 0.5124, 0.137], ["Mo", 0.6098, 0.3456, 0.07], ["S", 0.2768, 0.0101, 0.0035], ["S", 0.2743, 0.0115, 0.135], ["Mo", 0.7767, 0.6793, 0.0705], ["S", 0.4435, 0.3463, 0.0044], ["S", 0.4425, 0.3441, 0.1361], ["Mo", 0.943, 0.0122, 0.0702], ["S", 0.6101, 0.6801, 0.0051], ["S", 0.6107, 0.6791, 0.1369], ["Mo", 0.7763, 0.1783, 0.0706], ["S", 0.4434, 0.8452, 0.0049], ["S", 0.4432, 0.8461, 0.137], ["Mo", 0.9427, 0.5119, 0.0703], ["S", 0.6098, 0.1784, 0.0042], ["S", 0.6105, 0.1797, 0.1362], ["Mo", 0.1086, 0.8442, 0.0695], ["S", 0.7765, 0.513, 0.0042], ["S", 0.7761, 0.5119, 0.1361], ["Mo", 0.1099, 0.3459, 0.0709], ["S", 0.7757, 0.0116, 0.0043], ["S", 0.7776, 0.0127, 0.1367], ["Al", 0.473, 0.6795, 0.3529], ["Hf", 0.3643, 0.1342, 0.5149], ["O", 0.6299, 0.586, 0.4467], ["Hf", 0.4092, 0.1216, 0.7523], ["O", 0.322, 0.267, 0.5709], ["O", 0.6563, 0.7919, 0.3649], ["O", 0.9751, 0.8434, 0.6033], ["O", 0.1417, 0.198, 0.6922], ["O", 0.244, 0.1325, 0.7943], ["N", 0.7079, 0.3449, 0.3864], ["N", 0.4846, 0.0092, 0.7098], ["Hf", 0.8437, 0.0439, 0.8087], ["O", 0.418, 0.5055, 0.3518], ["N", 0.5932, 0.5354, 0.5619], ["Hf", 0.4022, 0.8997, 0.4281], ["O", 0.2673, 0.5446, 0.5823], ["O", 0.2073, 0.8271, 0.3841], ["Hf", 0.3851, 0.9766, 0.6263], ["N", 0.0133, 0.336, 0.6103], ["O", 0.052, 0.099, 0.5947], ["Hf", 0.6855, 0.4772, 0.8263], ["Hf", 0.6995, 0.7985, 0.449], ["N", 0.314, 0.4273, 0.7993], ["Hf", 0.8075, 0.639, 0.5894], ["O", 0.0619, 0.8338, 0.8539], ["O", 0.1587, 0.6646, 0.7278], ["Hf", 0.6764, 0.0035, 0.3524], ["O", 0.4295, 0.4921, 0.6523], ["N", 0.4758, 0.0315, 0.4966], ["O", 0.709, 0.7291, 0.6414], ["O", 0.4848, 0.8158, 0.3075], ["O", 0.2453, 0.7608, 0.6231], ["N", 0.621, 0.2911, 0.7757], ["Hf", 0.7594, 0.5017, 0.4424], ["O", 0.0988, 0.4501, 0.4491], ["Hf", 0.6448, 0.9879, 0.6814], ["Hf", 0.1096, 0.756, 0.5571], ["O", 0.7811, 0.9086, 0.5272], ["Hf", 0.6802, 0.1899, 0.4495], ["Hf", 0.155, 0.3002, 0.5608], ["N", 0.5723, 0.5452, 0.8742], ["O", 0.0331, 0.575, 0.8296], ["N", 0.7248, 0.154, 0.2933], ["O", 0.7619, 0.1643, 0.5315], ["O", 0.0631, 0.4889, 0.3277], ["O", 0.354, 0.6861, 0.4064], ["Hf", 0.1251, 0.5527, 0.6456], ["Hf", 0.9756, 0.2386, 0.6954], ["N", 0.199, 0.7321, 0.4861], ["O", 0.9863, 0.0709, 0.8627], ["O", 0.2568, 0.1733, 0.9027], ["O", 0.9575, 0.4113, 0.7235], ["O", 0.45, 0.087, 0.8448], ["Hf", 0.0718, 0.9915, 0.6681], ["Hf", 0.7689, 0.39, 0.715], ["Hf", 0.1697, 0.2441, 0.8486], ["N", 0.3425, 0.6811, 0.8139], ["Al", 0.6339, 0.2016, 0.8432], ["O", 0.0366, 0.1829, 0.4971], ["Hf", 0.8606, 0.3327, 0.3332], ["O", 0.2623, 0.9037, 0.7826], ["Hf", 0.6151, 0.9561, 0.5297], ["O", 0.709, 0.8307, 0.8058], ["O", 0.4391, 0.2824, 0.6988], ["Hf", 0.3598, 0.8007, 0.7494], ["N", 0.6238, 0.9419, 0.4409], ["Hf", 0.7492, 0.7778, 0.727], ["O", 0.1453, 0.2433, 0.3884], ["Hf", 0.5624, 0.2144, 0.319], ["O", 0.1674, 0.0085, 0.477], ["O", 0.7047, 0.3584, 0.8819], ["O", 0.3919, 0.2276, 0.3281], ["O", 0.735, 0.4038, 0.2823], ["Hf", 0.1505, 0.4933, 0.7903], ["O", 0.8389, 0.5643, 0.7643], ["N", 0.9592, 0.8394, 0.728], ["Hf", 0.1311, 0.6054, 0.3939], ["O", 0.1938, 0.4551, 0.7039], ["O", 0.5362, 0.7872, 0.7163], ["O", 0.9085, 0.889, 0.433], ["Hf", 0.2969, 0.6067, 0.4983], ["N", 0.5293, 0.0639, 0.3777], ["Hf", 0.0458, 0.7486, 0.7794], ["O", 0.7247, 0.1132, 0.8347], ["Hf", 0.2444, 0.0142, 0.8604], ["N", 0.5405, 0.8979, 0.6101], ["O", 0.2379, 0.9655, 0.5721], ["N", 0.5057, 0.7219, 0.5158], ["N", 0.8478, 0.1972, 0.4002], ["Al", 0.0277, 0.2618, 0.431], ["Hf", 0.8311, 0.3311, 0.5849], ["Hf", 0.9815, 0.9698, 0.5276], ["O", 0.7612, 0.2161, 0.6626], ["O", 0.4985, 0.1799, 0.5922], ["Hf", 0.5168, 0.6684, 0.6022], ["O", 0.767, 0.387, 0.5044], ["O", 0.423, 0.0459, 0.256], ["O", 0.7133, 0.4389, 0.639], ["Hf", 0.4999, 0.3594, 0.6186], ["N", 0.9231, 0.7229, 0.5106], ["O", 0.2589, 0.0151, 0.6812], ["O", 0.0204, 0.2523, 0.7823], ["Hf", 0.3191, 0.371, 0.7192], ["Hf", 0.3452, 0.3216, 0.3864], ["Al", 0.4906, 0.4658, 0.4951], ["O", 0.9485, 0.6157, 0.4047], ["O", 0.3124, 0.4305, 0.4906], ["O", 0.6048, 0.5775, 0.7581], ["Hf", 0.0497, 0.8209, 0.4362], ["N", 0.8385, 0.0204, 0.7139], ["N", 0.9652, 0.5626, 0.5998], ["Hf", 0.4999, 0.6274, 0.8162], ["N", 0.1244, 0.4041, 0.8795], ["N", 0.4576, 0.3007, 0.4596], ["H", 0.411, 0.8265, 0.2909], ["H", 0.3319, 0.0366, 0.2498], ["H", 0.4564, 0.0321, 0.2201], ["H", 0.7498, 0.4018, 0.2421], ["H", 0.0281, 0.3722, 0.8965], ["H", 0.5402, 0.4964, 0.9122], ["H", 0.1957, 0.4827, 0.9043], ["H", 0.0511, 0.5981, 0.8691]]}, "definitions": "The barrier for holes is the channel's valence edge less the insulator's, and that for electrons is the insulator's conduction edge less the channel's. By our own rule, the glass's valence edge passes over one filled level for every 20 anions, which in oxides usually puts it 0.2 to 0.7 eV under the highest, and with nitrogen can put it further. Its conduction edge passes over up to as many empty levels that are spread over fewer than ten atoms.", "run_times": ["r²SCAN and HSE06 on the channel in our DFT code, 2 runs (3 to 12 atoms): 8 to 30 s each on 16 vCPUs (AMD EPYC, Intel Xeon).", "melt, quench and vibrations of the glass with PET-MAD, 6 runs (105 atoms): 884 to 3,028 s each on 4 vCPUs (AMD EPYC, Intel Xeon).", "r²SCAN relaxation of the glass in our DFT code, 6 runs (105 atoms): 165 to 512 s each on 16 vCPUs (AMD EPYC, Intel Xeon).", "levels of the glass in our DFT code, once with HSE06 and twice with dielectric-dependent PBE0, 6 runs (105 atoms): 536 to 952 s each on 16 vCPUs (AMD EPYC, Intel Xeon).", "melt and quench of the film with PET-MAD, 16 runs (122 atoms): 1,009 to 1,799 s each on 4 vCPUs (AMD EPYC, Intel Xeon).", "relaxation of the sheet on the film with PET-MAD and D3, 16 runs (158 atoms): 444 to 797 s each on 4 vCPUs (AMD EPYC).", "r²SCAN+rVV10 relaxation of the stack in our DFT code, 16 runs (158 atoms): 113 to 190 s each on 16 vCPUs (AMD EPYC, Intel Xeon)."]}